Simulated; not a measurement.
{"formula": "CoN2F2", "space_group": "P-3m1", "property": "orbital make-up of the electronic states", "method": {"name": "r²SCAN+rVV10, with Löwdin's projections of the states", "program": "our DFT code", "known_error": "In our tests on 61 crystals, our DFT code and VASP agreed within 0.05 eV on a centre and 1 point on a share nine times in ten, but another choice of orbitals often changes a share by 10 to 60% of itself, and typically moves a centre by 0.1 eV, or by 0.3 for an early metal's d and 0.7 for a metal's p."}, "notes": ["Our DFT code projects the states on free atoms' orbitals, made orthogonal by Löwdin's method, and our own script averages over energy, so counts and shares are approximate.", "A shell's centre is the mean energy of the middle 80% of its filled states, over all its element's atoms, and its marks are the means around their 10% and 90% points. Its count includes its share of the bonds, so a formally empty shell has one too.", "What a shell has below the lowest energy that is counted, as in the 2s bands of N, O and F, is left out, so its count can be short.", "Energies are from the valence-band top, and states are counted down to −12 eV. A shell may have gaps between its marks, so its centre is a mean and needn't be a level. Weight in a distant band can pull a mark far out, and the centre too.", "The shares of the highest filled and the lowest empty state are means over any states that are degenerate with them. Those within 0.3 eV can differ, since a flatter band nearby can outweigh that state.", "The rest of the states lies in shells that aren't named, such as most elements' outer s, or in no orbital, as between the atoms. Most metals' empty p shells aren't projected on, so their neighbours' counts and shares take in part of that weight.", "The remaining notes are on the crystal's structure and ground state.", "Without a U, the gap in r²SCAN+rVV10 of a compound with moments on an open d shell can be several times too narrow.", "r²SCAN+rVV10 can choose the wrong magnetic order, or give one to a crystal that really has none."], "values": {"filled_shells": {"Co 3d": {"electrons_per_atom": 7.2, "centre_eV": -1.86, "lower_mark_eV": -5.6, "upper_mark_eV": -0.1}, "N 2p": {"electrons_per_atom": 3.0, "centre_eV": -6.23, "lower_mark_eV": -8.1, "upper_mark_eV": -4.8}, "F 2p": {"electrons_per_atom": 5.7, "centre_eV": -5.18, "lower_mark_eV": -6.5, "upper_mark_eV": -2.9}}, "shares_within_0.3_eV_of_the_valence_band_top_percent": {"Co 3d": 93, "F 2p": 6, "the rest": 1}, "shares_within_0.3_eV_of_the_conduction_band_bottom_percent": {"Co 3d": 95, "F 2p": 2, "the rest": 3}, "shares_of_the_highest_filled_state_percent": {"Co 3d": 92, "F 2p": 8}, "shares_of_the_lowest_empty_state_percent": {"Co 3d": 97, "F 2p": 1, "the rest": 2}}, "structure": {"cell": {"a": 3.197, "c": 7.674}, "sites": [["Co", "1a", 0, 0, 0], ["N", "2c", 0, 0, 0.4288], ["F", "2d", "1/3", "2/3", 0.1176]], "relaxed_in": "r²SCAN+rVV10", "starting_structure": "a calculated one from the Alexandria database"}, "ground_state": {"method": "r²SCAN+rVV10", "program": "our DFT code", "energy_above_hull_meV_per_atom": 69, "magnetic_order": "antiferromagnetic"}, "notes_on_the_results": {"notes": ["The remaining notes are on the crystal's structure and ground state.", "The crystal's relaxation began in space group C2/m with 5 atoms in the primitive cell, and ended within 0.03 Å of the higher symmetry of space group P-3m1."]}, "run_times": {"this_property": ["Our DFT code, r²SCAN+rVV10 single point with density of states (20 atoms, 100 k-points, 800-point k-mesh for the density of states, spin-polarised): 1.9 min on 16 vCPUs (AMD EPYC)."]}}